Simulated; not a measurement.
{"formula": "IrAsTe", "space_group": "P2_13", "property": "spin–orbit splittings at the band edges", "method": {"name": "r²SCAN with spin–orbit coupling", "program": "dft", "known_error": "In our tests on 11 semiconductors with no atom heavier than tellurium, r²SCAN's split-off energies were typically 5% under the measured ones (in Carrier and Wei, arXiv:cond-mat/0403409), while its gaps are usually too narrow, and its spin splittings have had only one test against measurement (Sakano et al., arXiv:1205.3005)."}, "notes": ["The bands, and so the gap, were made self-consistent with spin–orbit coupling, with no atom moved.", "Coordinates of k are in the reciprocal axes of the conventional cell."], "caution": "The crystal's structure or ground state is in some doubt; see the notes after the results.", "values": {"r²SCAN_gap_without_the_coupling_eV": 1.08, "r²SCAN_gap_with_the_coupling_eV": 1.03, "valence_top_at": "near k = (0.38, 0, 0.36)", "conduction_bottom_at": "Γ", "valence_spin_splitting_meV": 80, "conduction_spin_splitting_meV": 0, "conduction_spin_splitting_coefficient_α_eV_Å": 0.05}, "structure": {"cell": {"a": 6.204}, "sites": [["Ir", "4a", 0.0111, 0.0111, 0.0111], ["As", "4a", 0.6221, 0.6221, 0.6221], ["Te", "4a", 0.3784, 0.3784, 0.3784]], "relaxed_in": "r²SCAN", "starting_structure": "a calculated one from the Materials Project"}, "ground_state": {"method": "r²SCAN", "program": "dft", "energy_above_hull_meV_per_atom": 0, "magnetic_order": "none"}, "notes_on_the_results": {"notes": ["Without the coupling, neither edge is a threefold level that lies clear of the other bands, so no split-off energy is given.", "Spins at the valence edge: the band's two branches lie 80 meV apart. The edge lies 0.187 Å⁻¹ from M, where time reversal makes them meet, and 292 meV higher than the band there. That is more than the splitting, so the edge has been moved by something else, and no linear coefficient describes it.", "Spins at the conduction edge: the band's two branches lie within 1 meV of each other. Near Γ they part by 2αk, with a linear coefficient α of 0.05 eV Å in every direction. The spins point towards the point or away from it, in a radial pattern. Their component along any one axis makes up at most 33% of their squared length, with each direction of k weighted by its splitting squared. Rashba's pattern makes up 0% of the spins' squared length, with the same weights.", "The remaining notes are on the crystal's structure and ground state.", "Without spin–orbit coupling, a narrow gap in r²SCAN of a compound of Sb, Te, Hg or Tl can be too wide as well as too narrow."]}, "run_times": {"this_property": ["r²SCAN+SOC single point with band energies (12 atoms, 54 k-points, with a search for the band edges over many further k-points): 64 s on 16 vCPUs (AMD EPYC)."]}}